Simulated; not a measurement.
{"formula": "YbS", "space_group": "Fm-3m", "property": "Bader charges", "method": {"name": "r²SCAN, with Bader's analysis of the density", "program": "our DFT code", "known_error": "In our tests on over 100 crystals, our DFT code's and VASP's mean charges of an element differed by 0.01 e in the median, and by about 0.3 e at most, in perchlorates, where our DFT code's match a calculation with all the electrons."}, "notes": ["A Bader charge is not an oxidation state: in a salt it's usually smaller, and in an alloy it also counts how the atoms share the space.", "Our own script averages the atoms' charges, and gives any maximum of the density on a bond between two like atoms of a non-metal or metalloid to those atoms.", "Electrons between the atoms, as in an electride, count as an atom's unless the density has a maximum there.", "The values leave out spin–orbit coupling.", "The remaining notes are on the crystal's structure and ground state.", "r²SCAN binds trivalent Yb too weakly, by about 0.6 eV for each Yb atom beyond its usual error, and divalent YbCl₂ by 0.4, in our tests against measurement."], "caution": "The crystal's structure or ground state is in some doubt; see the notes after the results.", "values": {"mean_charges_e": {"Yb": 1.53, "S": -1.53}, "mean_basin_volumes_Å3": {"Yb": 15.5, "S": 27.4}}, "structure": {"cell": {"a": 5.558}, "sites": [["Yb", "4a", 0, 0, 0], ["S", "4b", 0.5, 0.5, 0.5]], "relaxed_in": "r²SCAN", "starting_structure": "a measured one from the Crystallography Open Database"}, "ground_state": {"method": "r²SCAN", "program": "our DFT code", "energy_above_hull_meV_per_atom": 0, "magnetic_order": "none"}, "notes_on_the_results": {"notes": ["The remaining notes are on the crystal's structure and ground state.", "Its volume ends 6% smaller than in the measured structure from which it began, which is beyond the usual error.", "r²SCAN puts ytterbium's filled 4f states too high, which often closes a gap. In that functional the crystal's electrons nearly fill whole bands, so the real one may well be a semiconductor.", "Spin–orbit coupling takes the ground state's density of states at the Fermi level from 0.51 to 1.00 per eV per atom. So large a change may come from a sharp peak, and is then unreliable."]}, "run_times": {"this_property": ["Our DFT code, r²SCAN single point with Bader charges (2 atoms, 17×17×17 k-mesh): 6 s on 4 vCPUs (AMD EPYC)."]}}